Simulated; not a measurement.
{"formula": "PdAl6", "space_group": "Cmcm", "property": "Bader charges", "method": {"name": "r²SCAN, with Bader's analysis of the density", "program": "our DFT code", "known_error": "In our tests on over 100 crystals, our DFT code's and VASP's mean charges of an element differed by 0.01 e in the median, and by about 0.3 e at most, in perchlorates, where our DFT code's match a calculation with all the electrons."}, "notes": ["Sites are numbered by element in the order of the structure's list, and are given only where an element's atoms differ by 0.05 e or more.", "A Bader charge is not an oxidation state: in a salt it's usually smaller, and in an alloy it also counts how the atoms share the space.", "Our own script averages the atoms' charges, and gives any maximum of the density on a bond between two like atoms of a non-metal or metalloid to those atoms.", "Electrons between the atoms, as in an electride, count as an atom's unless the density has a maximum there."], "values": {"mean_charges_e": {"Pd": -3.54, "Al": 0.59}, "charges_of_unlike_sites_e": {"Al1": 0.51, "Al2": 0.33, "Al3": 0.93}, "mean_basin_volumes_Å3": {"Pd": 30.4, "Al": 13.7}}, "structure": {"cell": {"a": 7.692, "b": 6.399, "c": 9.138}, "sites": [["Pd", "4c", 0, 0.0234, 0.25], ["Al", "8e", 0.1885, 0, 0], ["Al", "8f", 0, 0.3624, 0.1035], ["Al", "8g", 0.1823, 0.6902, 0.25]], "relaxed_in": "r²SCAN", "starting_structure": "a calculated one from the Alexandria database"}, "ground_state": {"method": "r²SCAN", "program": "our DFT code", "energy_above_hull_meV_per_atom": 105, "magnetic_order": "none"}, "run_times": {"this_property": ["Our DFT code, r²SCAN single point with Bader charges (14 atoms, 400 k-points): 16 s on 16 vCPUs (AMD EPYC)."]}}